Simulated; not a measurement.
{"formula": "PbMoO4", "space_group": "I4_1/a", "property": "relaxed structure and ground state", "method": {"name": "optB88-vdW", "program": "VASP 6.6.1", "in_general": "The crystal is relaxed with density functional theory in VASP, a plane-wave PAW code, using optB88-vdW, a nonlocal van der Waals functional, with spin. DFT starts from a learned potential's guess (PET-MAD or PET-OMat) where that lies near the starting structure, and from the starting structure too where the guess goes far. A few collinear magnetic orders are tried wherever a moment survives, and the relaxation keeps the starting symmetry unless such an order lowers it. All this is at 0 K, for perfectly ordered crystals, without zero-point energy, spin–orbit coupling or a Hubbard U. VASP gives the energies, forces and stresses, and our own optimiser moves the atoms and the cell, with the stress corrected for the finite cutoff.", "caveats": ["Spin–orbit coupling, which is left out, may narrow this gap. In our tests on 186 insulators with lead, pooled over methods from PBE and r²SCAN to hybrids and G₀W₀, it took 0.3 eV off the gap in the median, and up to 1.4."]}, "structure": {"origin_choice": 2, "cell": {"a": 5.474, "c": 12.16}, "sites": [["Pb", "4a", 0, 0.25, 0.125], ["Mo", "4b", 0, 0.25, 0.625], ["O", "16f", 0.139, 0.0155, 0.7063]], "relaxed_in": "optB88-vdW", "starting_structure": "a measured one from the Crystallography Open Database", "before_relaxation": {"space_group": "I4_1/a", "origin_choice": 2, "cell": {"a": 5.431, "c": 12.106}, "sites": [["Pb", "4a", 0, 0.25, 0.125], ["Mo", "4b", 0, 0.25, 0.625], ["O", "16f", 0.1366, 0.0148, 0.7061]]}}, "values": {"volume_Å3_per_atom": 15.18, "density_g_per_cm3": 6.69, "formation_energy_eV_per_atom": -2.045, "band_gap_eV": 2.69, "least_direct_gap_eV": 2.8, "magnetic_order": "none"}, "measured": ["Measured at an unlisted temperature: a = 5.431 Å and c = 12.106 Å (Leciejewicz, Zeitschrift für Kristallographie 121, 158, 1965; COD 9008105). The relaxed volume is 2.0% larger. In the measured cell, the relaxed fractional coordinates put every atom within 0.02 Å of its measured place."], "notes_on_the_results": {"notes": ["Relaxed PbMoO₄: space group I4_1/a, 12 atoms in the primitive cell, 15.18 Å³ per atom, 6.69 g/cm³", "Neighbours: Pb has 8 O (4 at 2.63 and 4 at 2.64 Å) [PbO₈ triangular dodecahedron]. Mo has 4 O at 1.79 Å [MoO₄ tetrahedron]. O has 1 Mo at 1.79 Å and 2 Pb at 2.63 and 2.64 Å. The shortest Pb–Mo distance is 3.87 Å.", "Formation energy: −2.045 eV per atom, from fcc Pb (space group Fm-3m), bcc Mo (space group Im-3m) and O₂ molecules.", "Magnetism: no moments survive from a start with parallel spins.", "Band gap (optB88-vdW): 2.69 eV, indirect, from a point near k = (0.32, 0.41, 0) to a point near k = (0.47, 0.03, 0.08). The least direct gap is 2.80 eV, at a point near k = (0.47, 0.02, 0). Spin–orbit coupling, which is left out, may narrow this gap. In our tests on 186 insulators with lead, pooled over methods from PBE and r²SCAN to hybrids and G₀W₀, it took 0.3 eV off the gap in the median, and up to 1.4. Here k is in the reciprocal axes of the conventional cell."]}, "run_times": {"this_calculation": ["VASP, optB88-vdW single point (12 atoms, 32 k-points, spin-polarised, light settings): 89 s on 16 vCPUs (AMD EPYC).", "The learned potential PET-OMat, finite-difference Hessian to precondition DFT's relaxation, 2 runs (12 atoms): 8 to 10 s each on 4 vCPUs (AMD EPYC).", "VASP, optB88-vdW relaxation, 2 runs (12 atoms): 97 s (32 k-points, 4 steps) and 5.2 min (128 k-points, 3 steps) on 16 vCPUs.", "VASP, optB88-vdW single point with band energies (12 atoms, 75 k-points, bands at 93 k-points): 3.4 min on 16 vCPUs (Intel Xeon).", "Together these used 3.1 vCPU-hours."]}}